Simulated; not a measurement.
{"formula": "C18H14Te", "space_group": "C2/c", "property": "refractive index and optical absorption", "method": {"name": "r²SCAN+rVV10 by independent particles, moved to HSE06's gap, without excitons, local fields, phonons or spin–orbit coupling", "program": "dft", "known_error": "In our tests on three crystals of molecules or rare-gas atoms the refractive index was 6 to 9% too high, partly because their relaxed cells are denser than the measured ones."}, "notes": ["Local fields, which are strong in a molecule or a molecular ion, would lower the index most along its bonds, and can halve the birefringence. If p, d or f levels of Te form a band edge, spin–orbit coupling mixes them, which can brighten a weak or forbidden transition, though not one that parity forbids.", "The onsets rest on HSE06's gap, which is too narrow in such crystals, and leave out excitons, which lower a real edge and so take back much of that error, or reverse it. In our two tests, that gap lay 0.3 and 0.4 eV above the measured edge of absorption.", "The remaining notes are on the crystal's structure and ground state.", "In a crystal of molecules, the gap in r²SCAN+rVV10 was typically 35 to 45% narrower than by G₀W₀ in our tests."], "values": {"refractive_index_at_long_wavelengths": 1.93, "electronic_permittivity": 3.71, "refractive_index_at_589_nm": 2.01, "refractive_index_at_589_nm_by_polarisation": {"at 39° from c": 1.87, "along b": 2.04, "at 49° from a": 2.11}, "birefringence_at_long_wavelengths": 0.191, "birefringence_at_589_nm": 0.241, "abbe_number": 14, "onset_of_direct_absorption_at_1_per_μm_eV": 3.45, "onset_above_band_gap_eV": 0.18, "onset_of_direct_absorption_at_10_per_μm_eV": 4.14, "direct_absorption_at_589_nm_per_μm": 0, "efficiency_of_an_ideal_solar_cell_0.5_μm_thick_by_direct_absorption_percent": 1.6}, "structure": {"cell": {"a": 25.355, "b": 4.868, "c": 11.205, "beta": 100.54}, "sites": [["C", "8f", 0.0436, 0.1687, 0.3564], ["C", "8f", 0.0716, 0.3428, 0.415], ["C", "8f", 0.1011, 0.3493, 0.0892], ["C", "8f", 0.1063, 0.4521, 0.975], ["C", "8f", 0.1366, 0.1528, 0.1463], ["C", "8f", 0.1475, 0.3488, 0.9192], ["C", "8f", 0.1779, 0.0516, 0.0917], ["C", "8f", 0.1825, 0.1521, 0.9772], ["C", "8f", 0.2161, 0.163, 0.6518], ["H", "8f", 0.0691, 0.4256, 0.1327], ["H", "8f", 0.1319, 0.0771, 0.2349], ["H", "8f", 0.1515, 0.4261, 0.8305], ["H", "8f", 0.2009, 0.3688, 0.6251], ["H", "8f", 0.2146, 0.0754, 0.9342], ["H", "8f", 0.2215, 0.151, 0.7504], ["H", "8f", 0.2554, 0.1421, 0.626], ["Te", "4e", 0, 0.882, 0.25]], "relaxed_in": "r²SCAN+rVV10", "starting_structure": "a measured one from the Crystallography Open Database"}, "ground_state": {"method": "r²SCAN+rVV10", "program": "dft", "energy_above_hull_meV_per_atom": 285, "magnetic_order": "none"}, "notes_on_the_results": {"notes": ["Every transition is moved up by 0.73 eV, which makes the least direct gap 3.27 eV, as in HSE06. That is also its band gap, to within 0.02 eV.", "The transition across r²SCAN+rVV10's least direct gap, at Γ, is forbidden or nearly so: its Kane energy 2|p|²/m is under 0.01 eV. The first transition at that point whose mean Kane energy is 1 eV or more lies 1.44 eV higher.", "The polarisations' onsets lie close together: their spread, from where one reaches 1 per μm to where all do, is 0.05 eV.", "Up to 10 eV, the mean ε₂, smoothed by 0.1 eV, has peaks of 7.4 at 4.6 eV, 4.0 at 6.2 eV, 1.9 at 8.0 eV and 2.2 at 9.2 eV."]}, "run_times": {"this_property": ["HSE06 single point with band energies (66 atoms, 15 k-points, bands at 7 k-points): 48 s on 32 vCPUs (Intel Xeon).", "r²SCAN+rVV10 single point with independent-particle optics (66 atoms, 36 k-points, 264 bands, k·p interpolation between the k-points): 63 s on 16 vCPUs (Intel Xeon).", "r²SCAN+rVV10 single point with independent-particle optics (66 atoms, 36 k-points, 1 k-point for the optics, 93 empty bands): 33 s on 16 vCPUs (Intel Xeon).", "Together these used 51 vCPU-minutes."]}}